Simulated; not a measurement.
{"material": "amorphous Sb₃₈Ga₁₂Se₅₀", "family": "selector and phase-change alloys", "design": {"base": "Se", "second": "Sb", "second_percent": 38, "third": "Ga", "third_percent": 12, "fourth": null, "fourth_percent": 0}, "nominal_atomic_percent": {"Ga": 12.0, "Sb": 38.0, "Se": 50.0}, "method": "One cell of this glass, which learned potentials quenched from the melt and DFT then relaxed. One cell's values scatter about the glass's. The melts were cooled under a load, which was chosen to bring six trial glasses near their measured densities. So fast a quench leaves more disorder than a real glass has, and the composition may really crystallise or unmix. VASP then calculated the cells in r²SCAN+rVV10 at one k-point, without spin. A cell counts as relaxed if no force is over 0.15 eV/Å. A learned potential proposes how the ions follow a strain or a field, and directions in which it slides are pinned. That can leave one cell's modulus a fifth too high. The moduli are Voigt's averages, an upper bound. Neighbours are counted within 0.4 Å of the sum of their covalent radii but not across four-membered rings, and their means are over the atoms. The mean bond length averages each kind of bond's median. The formation energy is from the elements' crystals and molecules, whose runs had their own cutoff and k-meshes, with no correction. The electrons' responses are plain r²SCAN's. The spectrum is of independent electrons on a finer mesh, with the empty bands raised by HSE06's shift. Tauc's line is fitted where α is 100,000 to 400,000 per cm. The index is at 1550 nm, from that spectrum alone. The index leaves out the defects' absorption, below the Tauc gap or under 0.25 eV in r²SCAN. A nearly gapless cell's index can be a fifth from the others'.", "check_against_measurements": {"summary": "Against measurements on chalcogenide films and glasses, this method's mean error, and its root-mean-square error in a change, were: density 3% low and 4% (32 cases, and 1 with no value); Young's modulus 14% low and 20% (32 cases); index 7% high and 11% (18 cases); dielectric constant κ 4% high and 24% (8 cases, and 2 with no value); Tauc gap 22% low and 29% (27 cases). Over amorphous materials of all sorts, they were 1% high and 2% for 50 bond lengths, and 1% high and 13% for 53 coordination numbers. Between like materials the Tauc gap did no better than predicting no change. There were too few cases to judge dielectric constant κ. No formation energy or thermal conductivity was compared.", "properties": {"density": {"bar": "met", "least_change_taken_as_resolved": "10%"}, "Young's modulus": {"bar": "missed, with an error in a change of 20%, against a bar of 13% and 44% for predicting no change", "least_change_taken_as_resolved": "22%"}, "refractive index": {"bar": "missed, with an error in a change of 11%, against a bar of 3.5% and 22% for predicting no change", "least_change_taken_as_resolved": "13%"}, "mean bond length": {"bar": "missed, with an error in a change of 2.7% among films, against a bar of 2% and 22% for predicting no change", "least_change_taken_as_resolved": "4%"}, "mean coordination number": {"bar": "missed, with an error in a change of 13% (15% among films), against a bar of 10% and 69% for predicting no change", "least_change_taken_as_resolved": "17%"}}, "failed": {"Tauc gap, between like materials": "an error in a change of 29%, against a bar of 9% and 24% for predicting no change"}}, "atoms_in_the_cell": {"Ga": 12, "Sb": 38, "Se": 50}, "density_g_per_cm3": 5.092, "youngs_modulus_gpa": 19.35, "mean_coordination": 2.86, "mean_bond_length_angstrom": 2.62, "formation_energy_ev_per_atom": -0.26, "static_dielectric_constant": 19.305, "refractive_index": 3.289, "tauc_gap_ev": 1.166, "bulk_modulus_gpa": 15.713, "shear_modulus_gpa": 7.472, "electronic_dielectric_constant": 9.933, "hse06_gap_between_levels_at_gamma_ev": 1.242, "failures": [], "structure_from_the_learned_potential": {"cubic_cell_side_angstrom": 14.219, "positions_angstrom": {"Ga": [[6.077, 5.553, 5.314], [13.955, 3.712, 13.479], [3.648, 11.167, 8.818], [12.999, 0.352, 6.24], [10.849, 8.088, 10.291], [2.514, 7.762, 8.085], [2.567, 4.572, 1.475], [0.037, 7.192, 0.656], [3.94, 2.8, 3.913], [2.678, 4.414, 6.354], [3.474, 6.167, 13.302], [11.838, 8.448, 3.002]], "Sb": [[3.757, 13.017, 3.51], [8.028, 0.732, 9.507], [10.39, 10.978, 13.48], [9.582, 7.135, 6.403], [1.234, 10.53, 5.908], [9.237, 12.325, 9.845], [7.451, 1.239, 4.833], [9.116, 4.521, 5.212], [1.587, 11.148, 3.122], [7.517, 3.066, 12.952], [14.037, 6.386, 10.761], [5.448, 10.668, 3.46], [10.368, 2.25, 9.853], [2.218, 13.87, 7.355], [4.363, 1.829, 0.372], [5.432, 9.043, 12.308], [7.367, 7.457, 8.255], [8.876, 4.767, 9.959], [13.766, 0.682, 12.03], [8.751, 0.115, 1.155], [3.398, 9.014, 2.293], [7.026, 11.078, 1.126], [1.428, 4.164, 9.848], [2.37, 12.59, 11.651], [3.15, 13.474, 0.766], [13.09, 13.109, 2.772], [8.015, 8.555, 4.395], [9.58, 7.319, 13.303], [13.55, 3.633, 7.951], [13.483, 4.606, 3.043], [12.545, 11.195, 11.463], [3.104, 9.987, 13.799], [6.101, 13.479, 6.488], [4.663, 0.643, 8.657], [7.31, 10.349, 8.168], [12.387, 7.835, 7.204], [12.078, 1.676, 3.005], [11.17, 11.791, 4.624]], "Se": [[4.623, 5.675, 1.102], [7.062, 3.94, 6.806], [13.246, 9.225, 1.256], [4.174, 8.973, 9.378], [11.734, 6.021, 9.253], [14.185, 1.11, 8.227], [5.709, 7.71, 6.252], [12.653, 5.321, 0.456], [3.495, 2.144, 6.196], [0.362, 4.785, 5.886], [3.716, 11.524, 6.454], [6.62, 3.64, 10.611], [6.06, 0.866, 12.947], [11.257, 9.706, 8.608], [5.827, 2.126, 2.605], [1.35, 11.98, 9.26], [1.564, 7.679, 13.057], [0.461, 0.001, 4.573], [11.976, 12.575, 6.935], [2.127, 4.074, 13.322], [8.443, 10.726, 5.929], [1.977, 2.556, 2.597], [9.419, 1.421, 12.168], [8.394, 13.336, 3.545], [5.107, 6.571, 11.672], [5.046, 12.053, 13.839], [2.149, 0.929, 11.49], [13.152, 3.354, 11.275], [11.619, 13.368, 10.375], [9.697, 9.372, 2.51], [0.001, 12.336, 13.142], [8.592, 8.272, 11.098], [11.576, 6.186, 3.821], [11.431, 1.995, 5.511], [2.135, 8.135, 5.748], [4.99, 12.676, 10.133], [9.83, 2.359, 1.904], [3.376, 5.487, 8.369], [13.867, 1.545, 0.253], [9.906, 4.889, 12.365], [0.459, 8.37, 9.202], [11.943, 8.132, 12.425], [3.885, 5.222, 4.418], [8.608, 14.211, 6.976], [12.677, 9.64, 4.966], [1.255, 6.372, 2.58], [8.338, 12.002, 12.235], [11.013, 13.207, 0.53], [7.564, 5.562, 3.412], [6.747, 8.616, 0.338]]}}, "structure_relaxed_by_dft": {"cubic_cell_side_angstrom": 14.533, "positions_angstrom": {"Ga": [[6.17, 5.689, 5.278], [14.304, 3.921, 13.722], [3.637, 11.44, 8.961], [13.317, 0.383, 6.519], [10.83, 8.132, 10.505], [2.422, 8.082, 8.131], [2.644, 4.654, 1.523], [0.104, 7.427, 0.659], [3.994, 2.875, 4.075], [2.693, 4.589, 6.462], [3.484, 6.32, 13.635], [12.129, 8.683, 3.029]], "Sb": [[3.874, 13.297, 3.589], [8.306, 0.551, 9.868], [10.934, 11.209, 14.043], [9.734, 7.155, 6.182], [1.222, 10.822, 5.97], [9.781, 12.591, 10.268], [7.684, 1.072, 5.015], [9.268, 4.555, 5.005], [1.6, 11.527, 3.169], [7.946, 2.975, 13.433], [14.212, 6.694, 10.786], [5.428, 10.863, 3.406], [10.598, 2.18, 10.197], [2.302, 14.304, 7.529], [4.648, 1.868, 0.554], [5.391, 9.275, 12.596], [7.639, 7.255, 8.135], [9.035, 4.663, 10.272], [14.255, 0.906, 12.298], [8.95, 14.401, 1.323], [3.292, 9.312, 2.28], [7.037, 11.342, 1.096], [1.359, 4.471, 10.004], [2.537, 13.047, 11.832], [3.3, 13.861, 0.843], [13.406, 13.624, 3.021], [8.137, 8.75, 4.297], [9.609, 7.338, 13.477], [13.861, 3.766, 8.046], [13.752, 4.802, 2.838], [13.036, 11.527, 11.991], [3.025, 10.209, 14.037], [6.177, 13.772, 6.647], [4.806, 0.63, 8.817], [8.35, 10.082, 8.357], [12.396, 7.961, 7.21], [12.199, 1.794, 3.292], [11.509, 12.129, 4.792]], "Se": [[4.653, 5.85, 1.12], [7.265, 4.013, 6.649], [13.591, 9.446, 1.29], [4.081, 9.217, 9.492], [11.86, 6.205, 9.373], [14.511, 1.255, 8.48], [5.888, 7.851, 6.327], [12.979, 5.609, 0.334], [3.593, 2.326, 6.402], [0.371, 4.771, 5.92], [3.635, 11.875, 6.591], [6.854, 3.603, 11.185], [6.409, 0.814, 13.549], [11.114, 9.809, 8.724], [5.961, 2.12, 2.901], [1.409, 12.452, 9.487], [1.58, 7.87, 13.325], [0.478, 0.091, 4.839], [12.329, 12.83, 7.122], [2.187, 4.196, 13.676], [8.503, 10.843, 5.956], [2.105, 2.604, 2.645], [9.877, 1.382, 12.574], [8.41, 13.435, 3.7], [5.101, 6.802, 11.98], [5.032, 12.297, 14.162], [2.35, 1.075, 11.795], [13.537, 3.58, 11.499], [12.064, 13.648, 10.856], [9.928, 9.464, 2.495], [0.219, 12.867, 13.447], [8.529, 7.996, 11.205], [11.985, 6.383, 3.851], [11.628, 1.976, 5.836], [2.199, 8.452, 5.774], [5.138, 12.915, 10.19], [9.878, 2.179, 2.161], [3.256, 5.785, 8.466], [14.108, 1.76, 0.199], [10.259, 4.942, 12.56], [0.268, 8.669, 9.185], [11.866, 8.43, 12.64], [3.932, 5.332, 4.501], [8.693, 14.271, 7.33], [12.922, 9.858, 5.034], [1.275, 6.489, 2.577], [8.894, 11.956, 12.633], [11.324, 13.54, 0.758], [7.652, 5.724, 3.341], [6.799, 8.878, 0.279]]}}, "run_times": ["melt and quench on a learned NEP in LAMMPS, and an anneal on PET-MAD-S 1.6, 6 runs (100 atoms): 1,012 to 1,142 s each on 4 vCPUs (AMD EPYC).", "r²SCAN+rVV10 relaxation in VASP, 6 runs (100 atoms): 465 to 1,925 s each on 16 vCPUs (AMD EPYC).", "r²SCAN response to a field in VASP, 4 runs (100 atoms): 1,763 to 2,924 s each on 16 vCPUs (AMD EPYC).", "r²SCAN+rVV10 force constants in VASP, 4 runs (100 atoms): 537 to 984 s each on 16 vCPUs (AMD EPYC).", "r²SCAN+rVV10 elastic constants in VASP, 6 runs (100 atoms): 684 to 1,960 s each on 16 vCPUs (AMD EPYC, Intel Xeon).", "HSE06 levels in VASP, 4 runs (100 atoms): 139 to 207 s each on 16 vCPUs (AMD EPYC, Intel Xeon).", "r²SCAN optical spectrum in VASP, 4 runs (100 atoms): 446 to 1,147 s each on 16 vCPUs (AMD EPYC, Intel Xeon)."]}